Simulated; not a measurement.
{"formula": "Tl2Cd2(SO4)3", "space_group": "P2_13", "property": "relaxed structure and ground state", "method": {"name": "optB88-vdW", "program": "VASP 6.6.1", "in_general": "The crystal is relaxed with density functional theory in VASP, a plane-wave PAW code, using optB88-vdW, a nonlocal van der Waals functional, with spin. DFT starts from a learned potential's guess (PET-MAD or PET-OMat) where that lies near the starting structure, and from the starting structure too where the guess goes far. A few collinear magnetic orders are tried wherever a moment survives, and the relaxation keeps the starting symmetry unless such an order lowers it. All this is at 0 K, for perfectly ordered crystals, without zero-point energy, spin–orbit coupling or a Hubbard U. VASP gives the energies, forces and stresses, and our own optimiser moves the atoms and the cell, with the stress corrected for the finite cutoff.", "caveats": ["Spin–orbit coupling, which is left out, may narrow this gap. In our tests on 202 insulators with thallium, pooled over methods from PBE and r²SCAN to hybrids and G₀W₀, it took 0.15 eV off the gap in the median, and up to 1.0."]}, "structure": {"cell": {"a": 10.382}, "sites": [["Tl", "4a", 0.0589, 0.0589, 0.0589], ["Tl", "4a", 0.8192, 0.8192, 0.8192], ["Cd", "4a", 0.3366, 0.3366, 0.3366], ["Cd", "4a", 0.5828, 0.5828, 0.5828], ["S", "12b", 0.0145, 0.229, 0.3781], ["O", "12b", 0.0232, 0.5948, 0.1622], ["O", "12b", -0.0012, 0.0537, 0.7646], ["O", "12b", 0.0281, 0.8217, 0.2226], ["O", "12b", 0.0986, 0.8447, 0.7338]], "relaxed_in": "optB88-vdW", "starting_structure": "a measured one from the Crystallography Open Database", "before_relaxation": {"space_group": "P2_13", "cell": {"a": 10.421}, "sites": [["Tl", "4a", 0.0518, 0.0518, 0.0518], ["Tl", "4a", 0.8175, 0.8175, 0.8175], ["Cd", "4a", 0.3322, 0.3322, 0.3322], ["Cd", "4a", 0.5896, 0.5896, 0.5896], ["S", "12b", 0.0141, 0.2222, 0.3758], ["O", "12b", 0.0001, 0.5958, 0.1732], ["O", "12b", 0.0121, 0.061, 0.741], ["O", "12b", 0.038, 0.8161, 0.218], ["O", "12b", 0.0981, 0.8553, 0.747]]}}, "values": {"volume_Å3_per_atom": 14.73, "density_g_per_cm3": 5.47, "formation_energy_eV_per_atom": -1.423, "band_gap_eV": 4.33, "least_direct_gap_eV": 4.35, "magnetic_order": "none"}, "measured": ["Measured at 295 K: a = 10.421 Å (Guelylah et al., Acta Crystallographica C, 1996; COD 2005699). The relaxed volume is 1.1% smaller. In the measured cell, the relaxed fractional coordinates put every atom within 0.30 Å of its measured place."], "notes_on_the_results": {"notes": ["Relaxed Tl₂Cd₂(SO₄)₃: space group P2_13, 76 atoms in the primitive cell, 14.73 Å³ per atom, 5.47 g/cm³", "Neighbours: Tl1 has 9 O (3 at 3.01, 3 at 3.04 and 3 at 3.12 Å) [3 more O at 3.66 Å]. Tl2 has 15 O at 3.04 to 3.45 Å. Cd1 has 6 O (3 at 2.27 and 3 at 2.29 Å) [CdO₆ octahedron, angles 79 to 102°]. Cd2 has 6 O (3 at 2.30 and 3 at 2.32 Å) [CdO₆ octahedron, angles 85 to 94°]. S has 4 O (1 at 1.48, 1 at 1.49 and 2 at 1.51 Å). O1 has 1 S at 1.51 Å, 1 Cd at 2.30 Å (S–O–Cd 121°) and 2 Tl at 3.04 and 3.21 Å. O2 has 1 S at 1.51 Å, 1 Cd at 2.29 Å (S–O–Cd 138°) and 3 Tl (2 at 3.12 and 1 at 3.45 Å). O3 has 1 S at 1.49 Å, 1 Cd at 2.32 Å (S–O–Cd 164°) and 2 Tl at 3.01 and 3.39 Å. O4 has 1 S at 1.48 Å, 1 Cd at 2.27 Å (S–O–Cd 142°) and 1 Tl at 3.04 Å. The shortest Tl–S distance is 3.55 Å and Tl–Cd 3.93 Å.", "Formation energy: −1.423 eV per atom, from hcp Tl (space group P6_3/mmc), hcp Cd (space group P6_3/mmc), orthorhombic S₈ (space group Fddd) and O₂ molecules.", "Magnetism: no moments survive from a start with parallel spins.", "Band gap (optB88-vdW): 4.33 eV, indirect, from X to Γ. The least direct gap is 4.35 eV, at a point near k = (0.11, 0.11, 0.11). Spin–orbit coupling, which is left out, may narrow this gap. In our tests on 202 insulators with thallium, pooled over methods from PBE and r²SCAN to hybrids and G₀W₀, it took 0.15 eV off the gap in the median, and up to 1.0. Here k is in the reciprocal axes of the conventional cell."]}, "run_times": {"this_calculation": ["The learned potential PET-MAD, first guess at the structure, which DFT may not use (76 atoms): 19 s on 4 vCPUs (AMD EPYC).", "VASP, optB88-vdW single point (76 atoms, 4 k-points, spin-polarised, light settings): 17 min on 32 vCPUs (AMD EPYC).", "The learned potential PET-OMat, finite-difference Hessian to precondition DFT's relaxation, 2 runs (76 atoms): 11 to 14 s each on 4 vCPUs (AMD EPYC).", "VASP, optB88-vdW relaxation, 2 runs (76 atoms): 44 min (3×3×3 k-mesh, 5 steps) and 77 min (4 k-points, 15 steps) on 32 vCPUs (AMD EPYC).", "VASP, optB88-vdW single point with band energies (76 atoms, 3×3×3 k-mesh, bands at 40 k-points): 96 min on 32 vCPUs (AMD EPYC).", "Together these used 125 vCPU-hours."]}}